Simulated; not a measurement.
{"formula": "C8H7BrO2Ru", "space_group": "P-1", "property": "effective masses", "method": {"name": "r²SCAN+rVV10 without spin–orbit coupling or phonons, as the bare bands' conductivity masses, averaged over each edge's carriers at 300 K", "program": "The DFT code and BoltzTraP2 26.3.1"}, "notes": ["A carrier's mass is the harmonic mean over directions.", "The distance to the next band is the least at one k-point, among the states within 0.1 eV of the edge.", "A density-of-states mass gives the effective density of states at 300 K, and can lie under the conductivity mass where a band isn't parabolic.", "Values are capped at 50 mₑ. A heavier mass is only rough, and the interpolation's noise can make it far too light.", "Coordinates of k are in the reciprocal axes of the conventional cell.", "The remaining notes are on the crystal's structure and ground state.", "In a crystal of molecules, the gap in r²SCAN+rVV10 was typically 35 to 45% narrower than by G₀W₀ in our tests."], "structure": {"cell": {"a": 6.656, "b": 7.421, "c": 9.569, "alpha": 91.97, "beta": 94.63, "gamma": 110.07}, "sites": [["Ru", "2i", 0.0247, 0.2212, 0.224], ["H", "2i", 0.1869, 0.9099, 0.4776], ["H", "2i", 0.1434, 0.8024, 0.3036], ["H", "2i", 0.2642, 0.2777, 0.5114], ["H", "2i", 0.3392, 0.0703, 0.0943], ["H", "2i", 0.3517, 0.5779, 0.3426], ["H", "2i", 0.4068, 0.8947, 0.3898], ["H", "2i", 0.3931, 0.4462, 0.0859], ["C", "2i", 0.1008, 0.7331, 0.9458], ["C", "2i", 0.1323, 0.6621, 0.6773], ["C", "2i", 0.2522, 0.9171, 0.3763], ["C", "2i", 0.2884, 0.109, 0.3214], ["C", "2i", 0.2907, 0.2738, 0.4015], ["C", "2i", 0.3284, 0.1624, 0.1808], ["C", "2i", 0.3338, 0.4316, 0.3121], ["C", "2i", 0.3596, 0.362, 0.1765], ["O", "2i", 0.1767, 0.6982, 0.0489], ["O", "2i", 0.2077, 0.5759, 0.6099], ["Br", "2i", 0.2535, 0.1185, 0.7865]], "relaxed_in": "r²SCAN+rVV10", "starting_structure": "a measured one from the Crystallography Open Database"}, "values": {"electron_mass_mₑ": 3.3, "electron_masses_by_direction_mₑ": {"at 4° from [110]": 1.2, "at 10° from [1−10]": 9.8, "at 10° from c": "over 50"}, "electron_density_of_states_mass_mₑ": 6.0, "effective_density_of_conduction_states_at_300_K_per_cm3": 3.7e+20, "conduction_bottom_at": "zone-boundary point k = (0, 0, 0.5)", "distance_to_the_next_conduction_band_eV": 0.01, "hole_mass_mₑ": 16, "hole_masses_by_direction_mₑ": {"at 8° from c": 7.0, "at 18° from b": 26, "at 17° from the normal to the bc plane": "over 50"}, "hole_density_of_states_mass_mₑ": 11, "effective_density_of_valence_states_at_300_K_per_cm3": 9.1e+20, "valence_top_at": "zone-boundary point k = (0.5, 0, −0.5)", "distance_to_the_next_valence_band_eV": 0.02}, "ground_state": {"method": "r²SCAN+rVV10", "program": "dft", "energy_above_hull_meV_per_atom": 176, "magnetic_order": "none"}, "notes_on_the_results": {"notes": ["Electrons, whose edge lies at the zone-boundary point k = (0, 0, 0.5): 1.25 mₑ at 4° from [110], 9.85 at 10° from [1−10] and 60 at 10° from c, with a harmonic mean of 3.26. Their density-of-states mass, with all bands and valleys, is 6.02 mₑ. At the edge's own wavevector, the next band lies 0.06 eV higher. Among the states within 0.1 eV of the edge, that vertical distance falls to about 0.01 eV.", "Holes, whose edge lies at the zone-boundary point k = (0.5, 0, −0.5): 7.03 mₑ at 8° from c, 26.1 at 18° from b and 77 at 17° from the normal to the bc plane, with a harmonic mean of 15.5. Their density-of-states mass, with all bands and valleys, is 11.0 mₑ. At the edge's own wavevector, the next band lies 0.21 eV lower. Among the states within 0.1 eV of the edge, that vertical distance falls to about 0.02 eV.", "The remaining notes are on the crystal's structure and ground state.", "Its volume ends 9% smaller than in the measured structure from which it began. The calculation leaves out thermal and zero-point expansion."], "on_the_method": {"known_error": "We have no test on crystals of molecules or on bands as narrow as its electrons' and holes', whose masses depend strongly on the functional, and whose real carriers often hop as small polarons."}}, "run_times": {"this_property": ["r²SCAN+rVV10 single point with band energies, 5 runs (38 atoms, 24 k-points): from 16 s (bands at 269 k-points) to 59 s (bands at 320 k-points) on 16 vCPUs, summing to 2.9 min.", "BoltzTraP2, band interpolation and Boltzmann transport (38 atoms, 6 bands, 590 irreducible k-points): 4 s on 4 vCPUs (AMD EPYC).", "Together these used 47 vCPU-minutes."]}}